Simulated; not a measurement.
{"formula": "LaInBr4", "space_group": "R-3m", "property": "Bader charges", "method": {"name": "r²SCAN+rVV10, with Bader's analysis of the density", "program": "our DFT code", "known_error": "In our tests on over 100 crystals, our DFT code's and VASP's mean charges of an element differed by 0.01 e in the median, and by about 0.3 e at most, in perchlorates, where our DFT code's match a calculation with all the electrons."}, "notes": ["A Bader charge is not an oxidation state: in a salt it's usually smaller, and in an alloy it also counts how the atoms share the space.", "Our own script averages the atoms' charges, and gives any maximum of the density on a bond between two like atoms of a non-metal or metalloid to those atoms.", "The remaining notes are on the crystal's structure and ground state.", "The gap of a halide in r²SCAN+rVV10 is typically 25 to 35% too narrow, by our tests."], "caution": "The crystal's structure or ground state is in some doubt; see the notes after the results.", "values": {"mean_charges_e": {"La": 2.03, "In": 0.78, "Br": -0.7}, "mean_basin_volumes_Å3": {"La": 21.7, "In": 29.9, "Br": 36.8}}, "structure": {"cell": {"a": 5.285, "c": 25.46}, "sites": [["La", "3a", 0, 0, 0], ["In", "3b", 0, 0, 0.5], ["Br", "6c", 0, 0, 0.1147], ["Br", "6c", 0, 0, 0.3638]], "relaxed_in": "r²SCAN+rVV10", "starting_structure": "a calculated one from the Alexandria database"}, "ground_state": {"method": "r²SCAN+rVV10", "program": "our DFT code", "energy_above_hull_meV_per_atom": 78, "magnetic_order": "none"}, "notes_on_the_results": {"notes": ["The basins leave out 3% of the cell, where the density is under 0.001 electrons per bohr³.", "The remaining notes are on the crystal's structure and ground state.", "The crystal's relaxation began in space group C2/m with 6 atoms in the primitive cell, and ended within 0.03 Å of the higher symmetry of space group R-3m.", "The crystal's strongest bonds, judged by their lengths, formed layers before its relaxation, and now form a three-dimensional network."]}, "run_times": {"this_property": ["Our DFT code, r²SCAN+rVV10 single point with Bader charges (6 atoms, 196 k-points): 20 s on 4 vCPUs (Intel Xeon)."]}}